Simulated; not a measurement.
{"material": "amorphous Ge₃₉Te₃₂Se₂₉", "family": "selector and phase-change alloys", "design": {"base": "Ge", "second": "Te", "second_percent": 32, "third": "Se", "third_percent": 29, "fourth": null, "fourth_percent": 0}, "nominal_atomic_percent": {"Ge": 39.0, "Se": 29.0, "Te": 32.0}, "method": "A learned potential (a NEP) cooled 6 melts of about 100 atoms (starting temperature 1200 K) at 0.7 K/ps, under 0.3 GPa, and another, PET-MAD, annealed them. r²SCAN+rVV10 then relaxed each glass's atoms and volume at 0 K. The melts were cooled under a load, which was chosen to bring six trial glasses near their measured densities. So fast a quench leaves more disorder than a real glass has, and the composition may really crystallise or unmix. VASP then calculated the cells in r²SCAN+rVV10 at one k-point, without spin. A cell counts as relaxed if no force is over 0.15 eV/Å. A learned potential proposes how the ions follow a strain or a field, and directions in which it slides are pinned. That can leave one cell's modulus a fifth too high. The moduli are Voigt's averages, an upper bound. Neighbours are counted within 0.4 Å of the sum of their covalent radii but not across four-membered rings, and their means are over the atoms. The mean bond length averages each kind of bond's median. The formation energy is from the elements' crystals and molecules, whose runs had their own cutoff and k-meshes, with no correction. The electrons' responses are plain r²SCAN's. The spectrum is of independent electrons on a finer mesh, with the empty bands raised by HSE06's shift. Tauc's line is fitted where α is 100,000 to 400,000 per cm. The index is at 1550 nm, from that spectrum alone. The index leaves out the defects' absorption, below the Tauc gap or under 0.25 eV in r²SCAN. A nearly gapless cell's index can be a fifth from the others'.", "check_against_measurements": {"summary": "Against measurements on chalcogenide films and glasses, this method's mean error, and its root-mean-square error in a change, were: density 3% low and 4% (32 cases, and 1 with no value); Young's modulus 14% low and 20% (32 cases); index 7% high and 11% (18 cases); dielectric constant κ 4% high and 24% (8 cases, and 2 with no value); Tauc gap 22% low and 29% (27 cases). Over amorphous materials of all sorts, they were 1% high and 2% for 50 bond lengths, and 1% high and 13% for 53 coordination numbers. Between like materials the Tauc gap did no better than predicting no change. There were too few cases to judge dielectric constant κ. No formation energy or thermal conductivity was compared.", "properties": {"density": {"bar": "met", "least_change_taken_as_resolved": "10%"}, "Young's modulus": {"bar": "missed, with an error in a change of 20%, against a bar of 13% and 44% for predicting no change", "least_change_taken_as_resolved": "22%"}, "refractive index": {"bar": "missed, with an error in a change of 11%, against a bar of 3.5% and 22% for predicting no change", "least_change_taken_as_resolved": "13%"}, "mean bond length": {"bar": "missed, with an error in a change of 2.7% among films, against a bar of 2% and 22% for predicting no change", "least_change_taken_as_resolved": "4%"}, "mean coordination number": {"bar": "missed, with an error in a change of 13% (15% among films), against a bar of 10% and 69% for predicting no change", "least_change_taken_as_resolved": "17%"}}, "failed": {"Tauc gap, between like materials": "an error in a change of 29%, against a bar of 9% and 24% for predicting no change"}}, "remarks": ["Tauc's line is fitted to the cells' mean r²SCAN spectrum of independent electrons, raised by that much, where α is 100,000 to 400,000 cm⁻¹."], "density_g_per_cm3": {"mean": 4.918, "standard_error": 0.012, "cells": 6}, "youngs_modulus_gpa": {"mean": 22.317, "standard_error": 0.716, "cells": 6}, "refractive_index": {"mean": 3.47, "standard_error": 0.038, "cells": 4}, "static_dielectric_constant": {"mean": 16.343, "standard_error": 0.346, "cells": 4}, "tauc_gap_ev": {"mean": 0.788, "standard_error": 0.06, "cells": 4}, "mean_coordination": {"mean": 2.757, "standard_error": 0.012, "cells": 6}, "mean_bond_length_angstrom": {"mean": 2.534, "standard_error": 0.004, "cells": 6}, "formation_energy_ev_per_atom": {"mean": -0.058, "standard_error": 0.004, "cells": 6}, "reuss_lower_bound_on_youngs_modulus_gpa": 20.389, "neighbours": {"Ge": {"Ge": {"number": 0.402, "median_distance_angstrom": 2.525}, "Se": {"number": 1.581, "median_distance_angstrom": 2.411}, "Te": {"number": 1.641, "median_distance_angstrom": 2.641}}, "Se": {"Ge": {"number": 2.126, "median_distance_angstrom": 2.411}, "Te": {"number": 0.034, "median_distance_angstrom": 2.645}}, "Te": {"Ge": {"number": 2.0, "median_distance_angstrom": 2.641}, "Se": {"number": 0.031, "median_distance_angstrom": 2.645}, "Te": {"number": 0.208, "median_distance_angstrom": 2.769}}}, "spectrum": {"note": "Near and below the gap it includes the defect states that so fast a quench leaves.", "photon_energy_ev": [0.3, 0.8, 1.3, 1.8, 2.3, 2.8, 3.3, 3.8], "epsilon_2": [0.0, 0.167, 2.696, 6.308, 7.953, 9.081, 10.022, 10.73]}, "notes_on_the_results": {"remarks": ["HSE06's highest filled and lowest empty levels at Γ, which may be a defect's, lie 1.16, 0.89, 0.95, 0.91 eV apart in the cells. It puts the six levels on each side of the gap 0.39 eV further apart, on average, than r²SCAN does.", "The cells' own indices are 3.372, 3.547, 3.450, 3.509, and those cells' mean density is 4.911 g/cm³.", "These cells' mean spectrum absorbs at the index's wavelength (α is about 2,000 cm⁻¹), so that figure is the real part."]}, "run_times": ["melt and quench on a learned NEP in LAMMPS, and an anneal on PET-MAD-S 1.6, 6 runs (100 atoms): 709 to 1,390 s each on 4 vCPUs (AMD EPYC, Intel Xeon).", "r²SCAN+rVV10 relaxation in VASP, 6 runs (100 atoms): 671 to 1,076 s each on 16 vCPUs (AMD EPYC, Intel Xeon).", "r²SCAN response to a field in VASP, 4 runs (100 atoms): 1,678 to 4,236 s each on 16 vCPUs (AMD EPYC, Intel Xeon).", "r²SCAN+rVV10 force constants in VASP, 4 runs (100 atoms): 506 to 691 s each on 16 vCPUs (AMD EPYC, Intel Xeon).", "r²SCAN+rVV10 elastic constants in VASP, 6 runs (100 atoms): 751 to 1,222 s each on 16 vCPUs (AMD EPYC, Intel Xeon).", "HSE06 levels in VASP, 4 runs (100 atoms): 182 to 272 s each on 16 vCPUs (AMD EPYC, Intel Xeon).", "r²SCAN optical spectrum in VASP, 4 runs (100 atoms): 450 to 1,042 s each on 16 vCPUs (AMD EPYC)."]}